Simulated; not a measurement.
{"formula": "K3TaPo4", "space_group": "I-43m", "property": "electric field gradients and quadrupole couplings", "method": {"name": "r²SCAN+rVV10", "program": "dft", "known_error": "In our tests on 74 crystals, 83 quadrupole couplings of various elements lay typically 10% from the measured ones, and within 25% four times in five, though small ones can be far off."}, "notes": ["The gradients are for atoms at rest. Vzz is the tensor's principal value of largest size. A coupling is the size of eQVzz/h, for the isotope's tabulated quadrupole moment Q (Stone, IAEA, INDC(NDS)-0833, 2021).", "Spin–orbit coupling is left out, which can move the gradients at and beside Ta and Po. In our tests it moved some heavy elements' by next to nothing, and Bi's in Bi₂Se₃ by over half.", "We haven't compared a gradient at Po with measurement, so the known error doesn't cover it.", "The remaining notes are on the crystal's structure and ground state.", "One compound that might be among its lowest competing phases, Ta₂₁Po₁₃ (structure by analogy, space group P6mm, with 136 atoms in its primitive cell), went uncalculated, so the energy above the hull may be too low.", "Nearly all the compounds of Po from which the hull is built are copies of like elements' compounds, so a missing competing phase is likelier than usual.", "The ground state's two gaps alone don't show whether spin–orbit coupling has inverted the bands.", "Without spin–orbit coupling, the gap in r²SCAN+rVV10 of a compound of Pb, Bi or Po can be far wider than the real one, as it is in PbTe and Bi₂Te₃.", "With spin–orbit coupling a gap in r²SCAN+rVV10 is usually too narrow, unless the bands are inverted, so it needn't be nearer the real one than the gap without."], "values": {"sites": {"K": {"Vzz_1e21_V_per_m2": -1.78, "asymmetry": 0.0, "Vzz_axis": "along ⟨100⟩", "isotope": "39K", "quadrupole_coupling_size_MHz": 2.6, "highest_NQR_line_MHz": 1.3}, "Ta": {"Vzz_1e21_V_per_m2": 0.0}, "Po": {"Vzz_1e21_V_per_m2": 9.46, "asymmetry": 0.0}}}, "structure": {"cell": {"a": 8.615}, "sites": [["K", "6b", 0, 0.5, 0.5], ["Ta", "2a", 0, 0, 0], ["Po", "8c", 0.1819, 0.1819, 0.1819]], "relaxed_in": "r²SCAN+rVV10", "starting_structure": "a guess, made by putting other elements into another crystal's structure, with its cell estimated from like compounds, by learned potentials and a fit to DFT's volumes"}, "ground_state": {"method": "r²SCAN+rVV10", "program": "dft", "energy_above_hull_meV_per_atom": 19, "magnetic_order": "none"}, "notes_on_the_results": {"notes": ["Among the atoms of K, Vzz lies along 3 different directions."]}, "run_times": {"this_property": ["r²SCAN+rVV10 single point with electric field gradients (8 atoms, 5×5×5 k-mesh): 29 s on 4 vCPUs (Intel Xeon)."]}}